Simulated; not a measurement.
{"property": "core-level binding energies and their shifts (XPS)", "surface": "bare GaAs(110)", "species": "ZrCp(NMe2)3 ((cyclopentadienyl)tris(dimethylamido)zirconium), adsorbed whole. 1 of its N is bonded to 1 Ga of the surface; its Zr is bonded to 1 As of the surface.", "structure_from": "r²SCAN+rVV10 in our DFT code relaxed it, after a search with a learned potential. It's the lowest structure found in which the adsorbate stays whole, and its reactions, which may lead lower, weren't searched for. In that functional it lies at -1.56 eV from the clean slab and the free adsorbate.", "series": ["Core levels after adsorption of compounds of Zr on bare GaAs(110), changing the ligands", "Core levels after adsorption of ZrCp(NMe2)3 on the bare (110) faces of zinc-blende semiconductors, changing the compound"], "slab": "The slab was cut from the bulk crystal, with 5 atomic layers and a bare, relaxed back. The lowest 2 are held. Here its cell has 30 Ga, 30 As, Zr, 11 C, 23 H and 3 N in all, on 1.35 nm², which makes 0.74 of the added species per nm².", "definition": "A binding energy is the energy that takes one electron out of that atom's core shell, with the other electrons relaxed and the nuclei held, as in the main line of an X-ray photoelectron spectrum (XPS). It counts from the clean face's vacuum level, with the substrate's own lines held where they are on the clean face, as spectra are aligned in practice. A measured spectrum counts from the sample's Fermi level, and so lies several eV lower, so it's the distances between the lines here, the substrate's included, that compare with one. A shift is this line less the other, so that a positive one is a higher binding energy. Its initial-state part is the change in the depth of the shell's Kohn–Sham level without a hole, and its final-state part is the rest, which is negative where the hole is better screened. Satellites, multiplets and vibrations are left out.", "method": "Plane-wave PAW DFT in VASP 6.6.1, in r²SCAN, HSE06 and PBEsol, all on that one structure, with a cutoff of 450 eV, real-space projectors, Gaussian smearing of 0.05 eV, a shifted 2×2 mesh, and the Coulomb kernel cut off across the vacuum. The PAW files are Ga_d, As_GW, Zr_sv, C, H and N_GW. Each energy is the difference of two self-consistent total energies, with and without the hole (ΔSCF). The hole is spherical and has no spin, and the rest of the core is frozen. The runs have no spin. The electron leaves the slab. Our own classical correction turns the thin slab, with a hole in every cell, into a thick solid with one hole. It treats the hole as a charge in a layered dielectric (after Komsa and Pasquarello, Phys. Rev. Lett. 110, 095505, 2013), whose permittivity is the slab's own answer to a field in r²SCAN. With a hole the bands' fillings are held, with few or no empty bands, so VASP's warnings of too few bands and of their order are expected. The energy is minimised until a step gains under 3 meV, or for at most 16 steps (twice, if those still gain over 30), in PBEsol from the ground state's orbitals, and then in each other functional from the last one's. That aims at the state which grows out of the ground state, though where the hole pulls an empty level down, electrons can drift into it. HSE06 took one point of that mesh, plus r²SCAN's change from there to the whole mesh. Charges are Bader's, from critic2, and count the hole's own. They're only a rough guide to a shift, since a hole makes its atom's basin swell, and the border between two atoms of one element moves easily. So a species' gain of Bader electrons overstates what the hole draws from the slab, most of all where its atom is bonded to the surface. A bond here is a distance within about 0.4 Å of the sum of two covalent radii.", "scale": "The calculation gives only differences, so each functional is made to match one measured line of each element, which no shift depends on: Zr 3d5/2 at 178.8 eV from the Fermi level in zirconium (as given by the X-Ray Data Booklet), with HSE06 made to match r²SCAN on ZrCl4 gas instead; N 1s at 405.52 eV in NH3 gas (as given by Jana and Herbert, 2023); C 1s at 290.84 eV in CH4 gas (as given by Wang and Chong, 2025); Ga 2p3/2 at 1116.4 eV from the Fermi level in gallium (as given by the X-Ray Data Booklet), with HSE06 made to match r²SCAN on GaMe3 gas instead; As 3d5/2 at 41.7 eV from the Fermi level in arsenic (as given by the X-Ray Data Booklet), with HSE06 made to match r²SCAN on AsH3 gas instead. ", "known_errors": "Our lab check was on bare and ended faces of Si, Ge, diamond and SiC, small organic molecules on Si and Ge, and bare III–V faces. r²SCAN missed 31 measured shifts between two lines of one element in one sample by 0.12 eV on average, or 25% of their mean size (HSE06 by 0.12 eV and PBEsol by 0.14 eV), and by 0.6 at most, and had the right sign in 24 of the 25 of 0.2 eV or more. It missed 6 distances between lines of unlike elements by 0.17 eV on average, or 0.06% (HSE06 by 0.16 eV and PBEsol by 0.24 eV), and by 0.3 at most. In a change of those from one species or surface to another it missed by 0.23 eV, or 25% of the changes' mean size. That met our own marks. It had no case like this one, with such a species on this sort of substrate, so these values' errors may be larger. A transition metal's own line in a compound is less sure: r²SCAN missed 6 measured shifts of Ti, Cr, Fe and Co between gases by 0.45 eV on average, or 18% (HSE06 by 0.30 eV). The scale of Zr, Ga and As is set in a metallic crystal, and carries over to other materials less well. On such scales r²SCAN's binding energies of gases were off from measurements by -0.1 to +0.1 eV for Sn, -1.2 to -0.3 eV for Ti, -1.1 to -0.3 eV for Cr, +0.3 to +0.4 eV for Fe and +0.2 to +0.9 eV for Co (at most 0.3%), and no other element was tested. A distance between such a line and another element's has that error too, and shifts between like compounds should be surer. On the molecules by which we chose the PAW files, r²SCAN's shifts differed on average from those of all-electron PySCF, whose whole core relaxes, by 0.05 eV for Zr (2%; 4 molecules; 0.05 eV in the final-state part alone), 0.04 eV for N (1%; 8 molecules; 0.02 eV in the final-state part alone), 0.05 eV for C (1%; 10 molecules; 0.03 eV in the final-state part alone), 0.04 eV for Ga (2%; 4 molecules; 0.29 eV in the final-state part alone) and 0.07 eV for As (3%; 3 molecules; 0.03 eV in the final-state part alone). In tests on a few insulators and semiconductors, a line moved by 0.03 eV on average and 0.16 at most with the holes twice as far apart, at the same coverage (21 holes, in PBEsol); by 0.03 eV on average and 0.10 at most with a thicker slab (9 holes, in PBEsol); by 0.01 eV on average and 0.08 at most with a finer k-mesh (15 holes, in PBEsol); by 0.03 eV on average and 0.13 at most with a cutoff of 600 eV and exact projectors (9 holes, in r²SCAN). Between our thin slabs of one compound, the distance of the substrate's own lines from each other varies by up to about 0.4 eV (0.7 in SrTiO₃). No shift of a surface species from a free molecule was checked against measurements, and such a one also has the error of the face's vacuum level. The lines are for this coverage, and include the field of the species in the other cells. In three PBEsol tests outside metals, a quarter of the coverage moved a line by 0.14 to 0.37 eV, or 14 to 27% of the species' change to the vacuum level. A line also depends on its structure: bonds 0.02 Å shorter moved one molecule's Hf 4f by 0.22 eV.", "substrate": {"about": "Its own lines are of a hole on one atom near the clean slab's middle, which is only 4 Å under its outermost atoms, moved by their initial-state shifts to the mean of that element's atoms there.", "binding_energy_eV": {"Ga 2p3/2": {"r²SCAN": 1121.82, "HSE06": 1121.84, "PBEsol": 1121.66}, "As 3d5/2": {"r²SCAN": 45.7, "HSE06": 45.74, "PBEsol": 45.76}}, "electronic_permittivity_in_the_slab's_middle_in_r²SCAN": 12.2, "change_of_the_vacuum_level_from_the_clean_face's_in_r²SCAN_eV": -1.07}, "lines": [{"line": "Zr 3d5/2", "atom": "Zr1", "which_is": "Zr in ZrCp(NMe2)3, bonded to 3 N and 5 C, and to As of the surface", "atoms_like_it_with_itself": 1, "bond_lengths_ang": {"N": [2.03, 2.08, 2.38], "C": [2.52, 2.53, 2.55, 2.55, 2.57], "surface As": [3.26]}, "height_over_the_clean_face's_outermost_heavy_atom_ang": 3.0, "binding_energy_eV": {"r²SCAN": 185.87, "HSE06": 185.77, "PBEsol": 185.57}, "shifts": [{"from": "free ZrCp(NMe2)3's Zr bonded to 3 N and 5 C", "eV": {"r²SCAN": 0.41, "HSE06": 0.37, "PBEsol": 0.38}, "initial-state_part_in_r²SCAN_eV": 1.72, "final-state_part_in_r²SCAN_eV": -1.31}], "in_r²SCAN": {"bader_charge_without_and_with_the_hole_e": [2.24, 2.09], "species'_gain_of_bader_electrons_with_the_hole": 0.25, "correction_for_the_hole's_images_already_included_eV": 2.85}}, {"line": "N 1s", "atom": "N2", "which_is": "N in ZrCp(NMe2)3, bonded to 2 C and Zr, and to Ga of the surface", "atoms_like_it_with_itself": 1, "bond_lengths_ang": {"C": [1.47, 1.47], "Zr": [2.38], "surface Ga": [2.02]}, "height_over_the_clean_face's_outermost_heavy_atom_ang": 1.7, "binding_energy_eV": {"r²SCAN": 403.23, "HSE06": 403.26, "PBEsol": 403.39}, "shifts": [{"from": "free ZrCp(NMe2)3's N bonded to 2 C and Zr (the mean of 3 such atoms, at 402.79 eV in r²SCAN, which lie from 402.59 to 402.92)", "eV": {"r²SCAN": 0.44, "HSE06": 0.45, "PBEsol": 0.4}, "initial-state_part_in_r²SCAN_eV": 2.02, "final-state_part_in_r²SCAN_eV": -1.58}], "in_r²SCAN": {"bader_charge_without_and_with_the_hole_e": [-1.28, -1.21], "species'_gain_of_bader_electrons_with_the_hole": 0.27, "correction_for_the_hole's_images_already_included_eV": 2.61}}, {"line": "C 1s", "atom": "C3", "which_is": "C in ZrCp(NMe2)3, bonded to 3 H and N", "atoms_like_it_with_itself": 6, "bond_lengths_ang": {"H": [1.09, 1.1, 1.1], "N": [1.44]}, "height_over_the_clean_face's_outermost_heavy_atom_ang": 3.4, "binding_energy_eV": {"r²SCAN": 290.62, "HSE06": 290.59, "PBEsol": 290.58}, "shifts": [{"from": "free ZrCp(NMe2)3's C bonded to 3 H and N", "eV": {"r²SCAN": -0.19, "HSE06": -0.22, "PBEsol": -0.22}, "initial-state_part_in_r²SCAN_eV": 1.04, "final-state_part_in_r²SCAN_eV": -1.23}], "in_r²SCAN": {"bader_charge_without_and_with_the_hole_e": [0.38, -0.74], "species'_gain_of_bader_electrons_with_the_hole": 0.13, "range_of_the_like_atoms'_initial-state_shifts_from_this_one_eV": [0.0, 0.45], "correction_for_the_hole's_images_already_included_eV": 2.85}}, {"line": "N 1s", "atom": "N4", "which_is": "N in ZrCp(NMe2)3, bonded to 2 C and Zr", "atoms_like_it_with_itself": 2, "bond_lengths_ang": {"C": [1.45, 1.45], "Zr": [2.08]}, "height_over_the_clean_face's_outermost_heavy_atom_ang": 4.7, "binding_energy_eV": {"r²SCAN": 402.85, "HSE06": 402.8, "PBEsol": 403.03}, "shifts": [{"from": "free ZrCp(NMe2)3's N bonded to 2 C and Zr (the mean of 3 such atoms, at 402.79 eV in r²SCAN, which lie from 402.59 to 402.92)", "eV": {"r²SCAN": 0.06, "HSE06": 0.0, "PBEsol": 0.04}, "initial-state_part_in_r²SCAN_eV": 1.28, "final-state_part_in_r²SCAN_eV": -1.22}], "in_r²SCAN": {"bader_charge_without_and_with_the_hole_e": [-1.27, -1.21], "species'_gain_of_bader_electrons_with_the_hole": 0.21, "range_of_the_like_atoms'_initial-state_shifts_from_this_one_eV": [0.0, 0.32], "correction_for_the_hole's_images_already_included_eV": 3.02}}, {"line": "C 1s", "atom": "C5", "which_is": "C in ZrCp(NMe2)3, bonded to H, 2 C and Zr", "atoms_like_it_with_itself": 5, "bond_lengths_ang": {"H": [1.08], "C": [1.41, 1.42], "Zr": [2.52]}, "height_over_the_clean_face's_outermost_heavy_atom_ang": 3.0, "binding_energy_eV": {"r²SCAN": 289.7, "HSE06": 289.76, "PBEsol": 289.74}, "shifts": [{"from": "free ZrCp(NMe2)3's C bonded to H, 2 C and Zr", "eV": {"r²SCAN": -0.14, "HSE06": -0.18, "PBEsol": -0.16}, "initial-state_part_in_r²SCAN_eV": 1.13, "final-state_part_in_r²SCAN_eV": -1.27}], "in_r²SCAN": {"bader_charge_without_and_with_the_hole_e": [-0.21, -1.3], "species'_gain_of_bader_electrons_with_the_hole": 0.14, "range_of_the_like_atoms'_initial-state_shifts_from_this_one_eV": [-0.05, 0.05], "correction_for_the_hole's_images_already_included_eV": 2.83}}, {"line": "Ga 2p3/2", "atom": "Ga6", "which_is": "surface Ga bonded to 3 As, and to N of the species", "atoms_like_it_with_itself": 1, "bond_lengths_ang": {"As": [2.44, 2.46, 2.51], "species N": [2.02]}, "height_over_the_clean_face's_outermost_heavy_atom_ang": -0.2, "binding_energy_eV": {"r²SCAN": 1121.61, "HSE06": 1121.65, "PBEsol": 1121.46}, "shifts": [{"from": "the substrate's own line", "eV": {"r²SCAN": -0.21, "HSE06": -0.18, "PBEsol": -0.2}, "initial-state_part_in_r²SCAN_eV": -0.45, "final-state_part_in_r²SCAN_eV": 0.24}], "in_r²SCAN": {"bader_charge_without_and_with_the_hole_e": [0.88, 0.86], "correction_for_the_hole's_images_already_included_eV": 2.4}}, {"line": "As 3d5/2", "atom": "As7", "which_is": "surface As bonded to 3 Ga, and to Zr of the species", "atoms_like_it_with_itself": 1, "bond_lengths_ang": {"Ga": [2.4, 2.44, 2.46], "species Zr": [3.26]}, "height_over_the_clean_face's_outermost_heavy_atom_ang": -0.1, "binding_energy_eV": {"r²SCAN": 45.33, "HSE06": 45.38, "PBEsol": 45.43}, "shifts": [{"from": "the substrate's own line", "eV": {"r²SCAN": -0.37, "HSE06": -0.36, "PBEsol": -0.33}, "initial-state_part_in_r²SCAN_eV": -0.49, "final-state_part_in_r²SCAN_eV": 0.12}], "in_r²SCAN": {"bader_charge_without_and_with_the_hole_e": [-0.77, -0.78], "correction_for_the_hole's_images_already_included_eV": 2.4}}], "agreement_of_the_functionals": {"shifts_whose_sign_they_agree_on": 6, "shifts_whose_sign_they_disagree_on": 0, "other_shifts_within_0.1_eV_of_zero_in_one_or_more": 1, "their_mean_span": "0.04 eV, or 16% of the shifts' mean size"}, "clean_face's_top_atoms'_binding_energies_in_r²SCAN_eV": ["As bonded to 3 Ga, 0.0 Å deep: 45.49", "Ga bonded to 3 As, 0.7 Å deep: 1122.11"], "structure": {"about": "In Å, with z along the outward normal. The atoms with lines are numbered, and the rest of the species and the slab's nearest atoms follow.", "cell_ang": [[11.98, 0.0, 0.0], [0.0, 11.295, 0.0], [0.0, 0.0, 26.0]], "atoms": ["Zr1 0.00 0.00 0.00", "N2 1.00 -1.71 -1.34", "C3 -3.05 1.15 0.36", "N4 0.45 -1.09 1.71", "C5 1.92 1.63 -0.03", "Ga6 1.08 -1.08 -3.26", "As7 -1.02 0.18 -3.09", "C -0.15 2.53 -0.42", "C 1.04 2.09 -1.04", "C 1.28 1.81 1.22", "C 0.00 2.36 0.97", "H -1.02 2.91 -0.94", "H 1.24 2.07 -2.10", "H 2.91 1.24 -0.20", "H 1.68 1.56 2.18", "H -0.74 2.58 1.73", "C -2.56 -1.16 0.02", "N -2.01 0.16 0.25", "H -3.22 -1.47 0.84", "H -3.15 -1.20 -0.91", "H -1.78 -1.92 -0.06", "H -3.76 0.89 1.16", "H -3.63 1.22 -0.58", "H -2.63 2.13 0.57", "C 1.78 -1.16 2.29", "C -0.52 -1.58 2.67", "H 1.83 -0.60 3.24", "H 2.06 -2.20 2.52", "H 2.54 -0.76 1.63", "H -0.34 -2.65 2.90", "H -0.45 -1.03 3.63", "H -1.53 -1.48 2.31", "C 0.17 -2.92 -1.31", "C 2.32 -2.09 -0.82", "H 0.69 -3.74 -1.83", "H -0.78 -2.76 -1.83", "H -0.03 -3.26 -0.29", "H 2.22 -2.58 0.15", "H 2.82 -2.80 -1.49", "H 2.97 -1.22 -0.71", "Ga -2.99 -1.03 -3.72", "Ga -0.99 1.38 -5.22", "As 3.12 0.26 -3.13", "As 1.01 -2.79 -5.09", "As -1.04 5.69 -3.04", "Ga 0.99 4.57 -3.70", "As -4.98 0.17 -3.07", "As 2.99 5.75 -3.02", "As 1.02 2.77 -5.29"]}, "run_times": ["the ground state of a slab in VASP, in PBEsol and then r²SCAN, with its answer to a field (98 atoms): 1,025 s on 16 vCPUs (Intel Xeon).", "the ground state of a slab in VASP, in PBEsol and then r²SCAN and then HSE06 (98 atoms): 2,127 s on 16 vCPUs (AMD EPYC).", "a core hole of a slab in VASP, in PBEsol and then r²SCAN, 7 runs (98 atoms): 464 to 698 s each on 16 vCPUs (AMD EPYC, Intel Xeon).", "a core hole of a slab in VASP, in PBEsol and then r²SCAN and then HSE06, 7 runs (98 atoms): 1,007 to 1,384 s each on 16 vCPUs (AMD EPYC, Intel Xeon)."]}